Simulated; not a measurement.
{"material": "NiSb on 3C-SiC(001)", "family": "contacts to silicon carbide", "design": {"semiconductor": "3C-SiC", "face": "(001)", "contact": "NiSb"}, "name": "NiSb on 3C-SiC(001)", "semiconductor": "3C-SiC", "semiconductor_face": "(001)", "contact": "NiSb", "contact_structure": "NiAs type", "contact_space_group": "P6_3/mmc", "spin": "none, so any magnetic order is left out", "terminating_element": null, "segregated_element": null, "method": "Periodic cells of alternating semiconductor and contact, each with two interfaces and its own orientation of the contact, which takes the strain. The learned potential PET-MAD chose each cell's endings and arrangement. Our DFT code then relaxed all but the semiconductor's middle in r²SCAN (PAW, 480 eV). A barrier joins r²SCAN's Fermi level to the bulk's HSE06 band edges through the electrostatic potential in that middle, with spin–orbit coupling in the valence edge. It and the interface energy are means of the cell's two interfaces. The interface energy is against the bulk semiconductor and the strained contact, whose strain energy is the learned potential's, at the chemical potentials given, which are in the middle of any range that is left free, and against the pure element for any added atoms. That with no reservoir has each cell at the potentials that favour it least, of those that the two crystals allow. A relaxation has settled once its forces are under 0.12 eV/Å and the next step promises under 0.03 eV, or once they are under 0.35 eV/Å and two steps have gained under 0.03 eV.", "check_against_measurements": {"summary": "This method failed its comparison with measurements on such contacts. Against 8 published barriers of cleanly laid or reacted contacts on bare 6H-SiC, it was 0.39 eV off (root mean square), and 0.18 eV too high on average. Seven more, on oxygen-covered 3C-SiC, were 0.71 eV too low. Over all 15, the difference between two contacts was 0.51 eV off, which is worse than the 0.41 eV of predicting none, and had the right sign in only 12 of 23 pairs that differ by 0.2 eV or more. Most compounds, and interface energies, are unchecked. The calculated gaps are 0.11 to 0.14 eV under the measured ones in Hara's thesis (Kyoto University). So these values are this method's, and aren't known to be a real contact's.", "properties": {}}, "notes": ["every interface is clean and at 0 K; the search lets the outer 3 to 4 Å of each crystal mix, which for a reactive metal can take up most or all of the contact, as that may be only 11 Å thick", "the search is short and can miss the lowest arrangement, and the barriers have no image lowering or band bending", "the k-mesh is shifted to leave out the zone's centre, so states at a band's very edge aren't sampled; a negative barrier means that the Fermi level lies in the band, and its size is rough", "VASP supplied the band edges' small steps from the k-mesh to the true extrema, and the spin–orbit shift"], "electron_barrier_eV": 0.68, "hole_barrier_eV": 1.55, "hse06_band_gap_eV": 2.22, "interface_energy_J_per_m2": 1.74, "interface_energy_with_no_reservoir_J_per_m2": 2.25, "values_are": "means over the cells", "cells_without_a_result": 0, "barrier_standard_error_eV": 0.16, "barrier_standard_error_is": "from the 0.27 eV by which such a contact's cells usually scatter", "chemical_potentials_against_the_elements_eV": {"Si": -0.36, "C": -0.36, "Ni": -0.25, "Sb": -0.25}, "cells": [{"contact_face": "(10-10)", "contact_strains_percent": [-1.2, -4.7], "area_angstrom2": 75.8, "formula": "C72Ni44Sb32Si80", "electron_barrier_eV": 0.68, "hole_barrier_eV": 1.54, "interface_energy_J_per_m2": 1.73, "k_mesh": [4, 2, 1], "largest_force_eV_per_angstrom": 0.109, "relaxation_settled": true, "thickest_mixed_layer_angstrom": 0.0, "contact_atoms": 76, "contact_atoms_over_3.6_angstrom_from_the_semiconductors": 48, "structure_from_the_learned_potential": {"lattice_angstrom": [[-6.157, 0.0, 0.0], [-3.079, -12.314, 0.0], [1.081, -3.916, 37.278]], "species": ["Sb", "Sb", "Sb", "Sb", "Sb", "Sb", "Sb", "Sb", "Ni", "Ni", "Ni", "Ni", "Ni", "Ni", "Ni", "Ni", "Ni", "Ni", "Si", "Si", "Si", "Si", "Si", "Si", "Si", "Si", "C", "C", "C", "C", "C", "C", "C", "C", "Si", "Si", "Si", "Si", "Si", "Si", "Si", "Si", "C", "C", "C", "C", "C", "C", "C", "C", "Si", "Si", "Si", "Si", "Si", "Si", "Si", "Si", "C", "C", "C", "C", "C", "C", "C", "C", "Si", "Si", "Si", "Si", "Si", "Si", "Si", "Si", "C", "C", "C", "C", "C", "C", "C", "C", "Si", "Si", "Si", "Si", "Si", "Si", "Si", "Si", "C", "C", "C", "C", "C", "C", "C", "C", "Si", "Si", "Si", "Si", "Si", "Si", "Si", "Si", "C", "C", "C", "C", "C", "C", "C", "C", "Si", "Si", "Si", "Si", "Si", "Si", "Si", "Si", "C", "C", "C", "C", "C", "C", "C", "C", "Si", "Si", "Si", "Si", "Si", "Si", "Si", "Si", "C", "C", "C", "C", "C", "C", "C", "C", "Si", "Si", "Si", "Si", "Si", "Si", "Si", "Si", "C", "C", "C", "C", "C", "C", "C", "C", "Si", "Si", "Si", "Si", "Si", "Si", "Si", "Si", "Ni", "Ni", "Ni", "Ni", "Ni", "Ni", "Ni", "Ni", "Ni", "Ni", "Sb", "Sb", "Sb", "Sb", "Sb", "Sb", "Sb", "Sb", "Ni", "Ni", "Ni", "Ni", "Ni", "Ni", "Ni", "Ni", "Sb", "Sb", "Sb", "Sb", "Sb", "Sb", "Sb", "Sb", "Ni", "Ni", "Ni", "Ni", "Ni", "Ni", "Ni", "Ni", "Sb", "Sb", "Sb", "Sb", "Sb", "Sb", "Sb", "Sb", "Ni", "Ni", "Ni", "Ni", "Ni", "Ni", "Ni", "Ni"], "cartesian_positions_angstrom": [[-5.529, -3.134, -14.495], [-7.211, -9.235, -14.496], [-1.775, -0.047, -14.484], [-3.395, -6.212, -14.39], [-2.22, -3.053, -13.401], [-4.28, -9.286, -13.352], [-4.787, 0.02, -13.324], [-6.656, -6.219, -13.29], [-8.274, -9.892, -12.302], [-4.347, -2.891, -12.254], [-3.877, -11.583, -12.244], [-2.749, -0.959, -12.093], [-6.379, -4.123, -12.082], [-2.866, -5.037, -12.066], [-6.29, -8.3, -12.058], [-2.999, -7.498, -12.034], [-6.34, -1.634, -11.99], [-6.11, -10.783, -11.935], [-4.611, -4.577, -10.53], [-4.641, -7.711, -10.465], [-4.601, -1.528, -10.424], [-7.712, -7.745, -10.378], [-1.538, -4.615, -10.345], [-7.632, -10.732, -10.318], [-4.668, -10.811, -10.288], [-1.542, -1.491, -10.295], [-4.646, -6.146, -9.356], [-4.6, -3.072, -9.287], [-7.678, -6.172, -9.278], [-7.711, -12.306, -9.276], [-4.594, -9.227, -9.271], [-1.559, -3.07, -9.249], [-7.7, -9.228, -9.197], [-4.617, -12.311, -9.163], [-3.098, -6.155, -8.227], [-6.143, -6.154, -8.204], [-6.142, -3.077, -8.193], [-3.096, -3.079, -8.173], [-6.142, -9.224, -8.16], [-3.081, -9.229, -8.15], [-3.097, 0.001, -8.141], [-9.225, -12.31, -8.139], [-3.086, -4.628, -7.102], [-6.154, -4.618, -7.1], [-3.087, -7.677, -7.092], [-6.144, -7.681, -7.086], [-6.149, -1.546, -7.078], [-3.092, -1.544, -7.071], [-6.16, -10.766, -7.07], [-3.075, -10.768, -7.062], [-1.541, -4.621, -6.007], [-7.696, -7.683, -6.001], [-4.619, -4.622, -5.999], [-1.54, -1.544, -5.992], [-4.615, -7.686, -5.988], [-4.618, -10.775, -5.982], [-7.695, -10.765, -5.977], [-4.621, -1.546, -5.979], [-7.697, -9.223, -4.901], [-1.539, -6.152, -4.904], [-1.541, -3.082, -4.906], [-4.618, -9.232, -4.9], [-4.618, -6.153, -4.898], [-4.618, -3.085, -4.898], [-4.618, 0.002, -4.897], [-1.54, -0.003, -4.9], [-6.157, -12.314, -3.81], [-6.157, -9.236, -3.81], [-6.157, -6.157, -3.81], [-3.079, -12.314, -3.81], [-3.079, -9.236, -3.81], [-3.079, -6.157, -3.81], [-3.079, -3.079, -3.81], [-6.157, -3.079, -3.81], [-6.157, -10.775, -2.721], [-6.157, -7.696, -2.721], [-6.157, -4.618, -2.721], [-3.079, -10.775, -2.721], [-3.079, -7.696, -2.721], [-3.079, -4.618, -2.721], [-3.079, -1.539, -2.721], [-6.157, -1.539, -2.721], [-1.539, -1.539, -1.633], [-4.618, -10.775, -1.633], [-4.618, -7.696, -1.633], [-4.618, -1.539, -1.633], [-7.696, -10.775, -1.633], [-7.696, -7.696, -1.633], [-1.539, -4.618, -1.633], [-4.618, -4.618, -1.633], [-1.539, 0.0, -0.544], [-4.618, -9.236, -0.544], [-4.618, -6.157, -0.544], [-4.618, 0.0, -0.544], [-7.696, -9.236, -0.544], [-1.539, -6.157, -0.544], [-1.539, -3.079, -0.544], [-4.618, -3.079, -0.544], [-6.157, -3.079, 0.544], [-3.079, -12.314, 0.544], [-3.079, -9.236, 0.544], [-3.079, -3.079, 0.544], [-6.157, -12.314, 0.544], [-6.157, -9.236, 0.544], [-6.157, -6.157, 0.544], [-3.079, -6.157, 0.544], [-6.157, -1.539, 1.633], [-3.079, -10.775, 1.633], [-3.079, -7.696, 1.633], [-3.079, -1.539, 1.633], [-6.157, -10.775, 1.633], [-6.157, -7.696, 1.633], [-6.157, -4.618, 1.633], [-3.079, -4.618, 1.633], [-4.618, -4.618, 2.721], [-4.618, -1.539, 2.721], [-7.696, -10.775, 2.721], [-1.539, -4.618, 2.721], [-1.539, -1.539, 2.721], [-4.618, -10.775, 2.721], [-4.618, -7.696, 2.721], [-7.696, -7.696, 2.721], [-4.618, -3.079, 3.81], [-7.696, -12.314, 3.81], [-7.696, -9.236, 3.81], [-1.539, -3.079, 3.81], [-4.618, -12.314, 3.81], [-4.618, -9.236, 3.81], [-4.618, -6.157, 3.81], [-1.539, -6.157, 3.81], [-3.078, -6.156, 4.903], [-3.083, -3.086, 4.898], [-6.155, -12.318, 4.893], [-6.156, -6.162, 4.907], [-6.158, -3.082, 4.9], [-3.081, -12.317, 4.898], [-3.078, -9.239, 4.898], [-6.151, -9.229, 4.898], [-6.144, -10.769, 5.97], [-3.093, -1.547, 5.976], [-6.171, -1.543, 5.985], [-3.072, -7.698, 5.989], [-3.073, -10.777, 5.991], [-6.164, -4.621, 5.999], [-3.084, -4.619, 6.007], [-6.139, -7.698, 6.015], [-7.669, -10.786, 7.054], [-1.564, -1.552, 7.064], [-4.63, -1.54, 7.068], [-4.621, -10.778, 7.075], [-7.699, -7.711, 7.079], [-4.632, -4.62, 7.095], [-1.54, -4.606, 7.097], [-4.581, -7.698, 7.107], [-1.584, -0.023, 8.125], [-4.67, -3.075, 8.146], [-7.674, -12.305, 8.152], [-7.664, -9.258, 8.15], [-7.695, -6.166, 8.158], [-4.566, -9.233, 8.201], [-1.581, -3.057, 8.21], [-4.59, -6.157, 8.221], [-3.11, -12.237, 9.157], [-3.01, -9.548, 9.256], [-6.155, -6.351, 9.266], [-6.138, -9.164, 9.287], [-6.176, -2.978, 9.307], [-3.17, -3.075, 9.295], [-3.076, -0.083, 9.324], [-3.038, -5.991, 9.316], [-7.102, -4.876, 10.603], [-5.679, -10.727, 10.799], [-6.104, -1.181, 10.903], [-3.629, -1.656, 10.977], [-3.335, -10.997, 10.992], [-3.245, -4.541, 11.025], [-5.984, -7.731, 11.048], [-7.727, -9.335, 11.143], [-2.206, -6.914, 11.168], [-5.466, -3.372, 11.389], [-3.794, -8.658, 12.079], [-1.68, -2.621, 12.218], [-7.424, -11.763, 12.211], [-5.402, -5.626, 12.293], [-4.236, -11.69, 13.29], [-2.536, -5.474, 13.41], [-6.629, -8.6, 13.4], [-4.778, -2.356, 13.503], [-6.632, -6.26, 14.607], [-2.728, -3.205, 14.673], [-5.172, -0.071, 14.648], [-4.424, -9.335, 14.551], [-4.671, -4.751, 14.69], [-0.872, -1.646, 14.554], [-6.327, -10.91, 14.522], [-2.501, -7.78, 14.588], [-6.784, -3.944, 15.817], [-2.997, -0.862, 15.797], [-8.453, -10.098, 15.752], [-4.56, -7.059, 15.817], [-7.625, -7.026, 16.889], [-3.737, -3.947, 16.943], [-6.102, -0.868, 16.908], [-5.345, -10.12, 16.849], [-5.501, -7.815, 18.093], [-1.626, -4.732, 18.105], [-3.973, -1.628, 18.103], [-3.229, -10.857, 18.088], [-3.565, -6.271, 18.111], [-5.877, -3.171, 18.117], [-2.061, -0.088, 18.094], [-7.447, -9.338, 18.045], [-5.667, -5.486, 19.288], [-1.855, -2.409, 19.286], [-7.275, -11.636, 19.286], [-3.385, -8.578, 19.306], [-6.451, -8.585, 20.363], [-2.588, -5.511, 20.404], [-4.94, -2.398, 20.422], [-4.216, -11.622, 20.387], [-4.371, -9.353, 21.624], [-6.591, -6.282, 21.527], [-2.808, -3.186, 21.568], [-5.191, -0.074, 21.586], [-2.358, -7.84, 21.598], [-4.693, -4.725, 21.612], [-0.929, -1.615, 21.558], [-6.352, -10.834, 21.582]]}, "structure_relaxed_in_r2scan": {"lattice_angstrom": [[-6.157, 0.0, 0.0], [-3.079, -12.314, 0.0], [1.068, -3.915, 37.278]], "species": ["Sb", "Sb", "Sb", "Sb", "Sb", "Sb", "Sb", "Sb", "Ni", "Ni", "Ni", "Ni", "Ni", "Ni", "Ni", "Ni", "Ni", "Ni", "Si", "Si", "Si", "Si", "Si", "Si", "Si", "Si", "C", "C", "C", "C", "C", "C", "C", "C", "Si", "Si", "Si", "Si", "Si", "Si", "Si", "Si", "C", "C", "C", "C", "C", "C", "C", "C", "Si", "Si", "Si", "Si", "Si", "Si", "Si", "Si", "C", "C", "C", "C", "C", "C", "C", "C", "Si", "Si", "Si", "Si", "Si", "Si", "Si", "Si", "C", "C", "C", "C", "C", "C", "C", "C", "Si", "Si", "Si", "Si", "Si", "Si", "Si", "Si", "C", "C", "C", "C", "C", "C", "C", "C", "Si", "Si", "Si", "Si", "Si", "Si", "Si", "Si", "C", "C", "C", "C", "C", "C", "C", "C", "Si", "Si", "Si", "Si", "Si", "Si", "Si", "Si", "C", "C", "C", "C", "C", "C", "C", "C", "Si", "Si", "Si", "Si", "Si", "Si", "Si", "Si", "C", "C", "C", "C", "C", "C", "C", "C", "Si", "Si", "Si", "Si", "Si", "Si", "Si", "Si", "C", "C", "C", "C", "C", "C", "C", "C", "Si", "Si", "Si", "Si", "Si", "Si", "Si", "Si", "Ni", "Ni", "Ni", "Ni", "Ni", "Ni", "Ni", "Ni", "Ni", "Ni", "Sb", "Sb", "Sb", "Sb", "Sb", "Sb", "Sb", "Sb", "Ni", "Ni", "Ni", "Ni", "Ni", "Ni", "Ni", "Ni", "Sb", "Sb", "Sb", "Sb", "Sb", "Sb", "Sb", "Sb", "Ni", "Ni", "Ni", "Ni", "Ni", "Ni", "Ni", "Ni", "Sb", "Sb", "Sb", "Sb", "Sb", "Sb", "Sb", "Sb", "Ni", "Ni", "Ni", "Ni", "Ni", "Ni", "Ni", "Ni"], "cartesian_positions_angstrom": [[-5.52, -3.117, -14.467], [-7.197, -9.238, -14.501], [-1.771, -0.055, -14.489], [-3.366, -6.24, -14.352], [-2.199, -3.066, -13.392], [-4.265, -9.297, -13.381], [-4.778, 0.023, -13.324], [-6.597, -6.227, -13.345], [-8.261, -9.867, -12.302], [-4.337, -2.898, -12.231], [-3.869, -11.573, -12.265], [-2.747, -0.959, -12.125], [-6.354, -4.153, -12.094], [-2.881, -5.036, -12.051], [-6.243, -8.302, -12.071], [-3.109, -7.485, -12.013], [-6.31, -1.644, -11.982], [-6.112, -10.781, -11.909], [-4.61, -4.592, -10.509], [-4.659, -7.72, -10.421], [-4.591, -1.537, -10.407], [-7.727, -7.755, -10.408], [-1.528, -4.623, -10.347], [-7.643, -10.722, -10.311], [-4.656, -10.824, -10.285], [-1.542, -1.482, -10.303], [-4.657, -6.15, -9.341], [-4.595, -3.08, -9.283], [-7.679, -6.182, -9.294], [-7.707, -12.305, -9.283], [-4.603, -9.246, -9.263], [-1.554, -3.07, -9.268], [-7.711, -9.225, -9.202], [-4.612, -12.316, -9.162], [-3.098, -6.162, -8.234], [-6.153, -6.157, -8.198], [-6.142, -3.08, -8.197], [-3.09, -3.087, -8.176], [-6.152, -9.23, -8.159], [-3.084, -9.231, -8.146], [-3.094, -0.0, -8.14], [-9.224, -12.312, -8.134], [-3.081, -4.634, -7.103], [-6.159, -4.62, -7.099], [-3.087, -7.68, -7.09], [-6.152, -7.687, -7.084], [-6.148, -1.55, -7.08], [-3.088, -1.548, -7.076], [-6.162, -10.77, -7.066], [-3.075, -10.77, -7.059], [-1.542, -4.62, -6.004], [-7.698, -7.686, -5.998], [-4.619, -4.622, -6.004], [-1.54, -1.547, -5.994], [-4.618, -7.688, -5.991], [-4.617, -10.776, -5.98], [-7.697, -10.77, -5.976], [-4.618, -1.547, -5.982], [-7.697, -9.229, -4.901], [-1.539, -6.154, -4.905], [-1.54, -3.081, -4.904], [-4.618, -9.232, -4.9], [-4.619, -6.154, -4.901], [-4.617, -3.086, -4.902], [-4.618, -0.002, -4.897], [-1.539, -0.006, -4.902], [-6.157, -12.314, -3.81], [-6.157, -9.236, -3.81], [-6.157, -6.157, -3.81], [-3.079, -12.314, -3.81], [-3.079, -9.236, -3.81], [-3.079, -6.157, -3.81], [-3.079, -3.079, -3.81], [-6.157, -3.079, -3.81], [-6.157, -10.775, -2.721], [-6.157, -7.696, -2.721], [-6.157, -4.618, -2.721], [-3.079, -10.775, -2.721], [-3.079, -7.696, -2.721], [-3.079, -4.618, -2.721], [-3.079, -1.539, -2.721], [-6.157, -1.539, -2.721], [-1.539, -1.539, -1.633], [-4.618, -10.775, -1.633], [-4.618, -7.696, -1.633], [-4.618, -1.539, -1.633], [-7.696, -10.775, -1.633], [-7.696, -7.696, -1.633], [-1.539, -4.618, -1.633], [-4.618, -4.618, -1.633], [-1.539, 0.0, -0.544], [-4.618, -9.236, -0.544], [-4.618, -6.157, -0.544], [-4.618, 0.0, -0.544], [-7.696, -9.236, -0.544], [-1.539, -6.157, -0.544], [-1.539, -3.079, -0.544], [-4.618, -3.079, -0.544], [-6.157, -3.079, 0.544], [-3.079, -12.314, 0.544], [-3.079, -9.236, 0.544], [-3.079, -3.079, 0.544], [-6.157, -12.314, 0.544], [-6.157, -9.236, 0.544], [-6.157, -6.157, 0.544], [-3.079, -6.157, 0.544], [-6.157, -1.539, 1.633], [-3.079, -10.775, 1.633], [-3.079, -7.696, 1.633], [-3.079, -1.539, 1.633], [-6.157, -10.775, 1.633], [-6.157, -7.696, 1.633], [-6.157, -4.618, 1.633], [-3.079, -4.618, 1.633], [-4.618, -4.618, 2.721], [-4.618, -1.539, 2.721], [-7.696, -10.775, 2.721], [-1.539, -4.618, 2.721], [-1.539, -1.539, 2.721], [-4.618, -10.775, 2.721], [-4.618, -7.696, 2.721], [-7.696, -7.696, 2.721], [-4.618, -3.079, 3.81], [-7.696, -12.314, 3.81], [-7.696, -9.236, 3.81], [-1.539, -3.079, 3.81], [-4.618, -12.314, 3.81], [-4.618, -9.236, 3.81], [-4.618, -6.157, 3.81], [-1.539, -6.157, 3.81], [-3.08, -6.152, 4.904], [-3.084, -3.08, 4.899], [-6.155, -12.316, 4.895], [-6.156, -6.157, 4.908], [-6.158, -3.08, 4.899], [-3.082, -12.314, 4.899], [-3.082, -9.236, 4.899], [-6.149, -9.23, 4.9], [-6.138, -10.769, 5.976], [-3.096, -1.543, 5.978], [-6.168, -1.54, 5.982], [-3.082, -7.698, 5.983], [-3.076, -10.775, 5.99], [-6.165, -4.617, 5.995], [-3.088, -4.613, 6.001], [-6.134, -7.7, 6.007], [-7.668, -10.78, 7.054], [-1.562, -1.549, 7.06], [-4.633, -1.534, 7.073], [-4.617, -10.772, 7.087], [-7.704, -7.711, 7.06], [-4.637, -4.612, 7.09], [-1.542, -4.605, 7.091], [-4.585, -7.69, 7.113], [-1.575, -0.025, 8.121], [-4.681, -3.073, 8.143], [-7.68, -12.299, 8.152], [-7.656, -9.251, 8.135], [-7.705, -6.177, 8.126], [-4.559, -9.225, 8.217], [-1.583, -3.057, 8.202], [-4.601, -6.144, 8.224], [-3.112, -12.242, 9.166], [-2.985, -9.509, 9.271], [-6.185, -6.326, 9.26], [-6.143, -9.166, 9.29], [-6.186, -2.986, 9.306], [-3.18, -3.058, 9.282], [-3.074, -0.065, 9.306], [-3.026, -5.99, 9.29], [-7.087, -4.93, 10.737], [-5.698, -10.738, 10.81], [-6.09, -1.179, 10.922], [-3.62, -1.622, 10.967], [-3.326, -10.986, 11.01], [-3.254, -4.54, 10.992], [-5.979, -7.69, 11.06], [-7.721, -9.312, 11.167], [-2.292, -6.955, 11.157], [-5.458, -3.362, 11.388], [-3.811, -8.694, 12.117], [-1.687, -2.598, 12.22], [-7.428, -11.762, 12.249], [-5.361, -5.616, 12.365], [-4.234, -11.699, 13.28], [-2.5, -5.466, 13.374], [-6.618, -8.596, 13.414], [-4.763, -2.352, 13.5], [-6.609, -6.273, 14.642], [-2.726, -3.22, 14.676], [-5.175, -0.066, 14.666], [-4.421, -9.318, 14.58], [-4.644, -4.772, 14.706], [-0.862, -1.662, 14.55], [-6.312, -10.908, 14.528], [-2.483, -7.77, 14.594], [-6.781, -3.951, 15.825], [-2.994, -0.861, 15.811], [-8.451, -10.096, 15.764], [-4.538, -7.057, 15.862], [-7.612, -7.02, 16.899], [-3.723, -3.953, 16.943], [-6.098, -0.866, 16.901], [-5.34, -10.122, 16.849], [-5.493, -7.823, 18.123], [-1.626, -4.729, 18.126], [-3.976, -1.628, 18.111], [-3.234, -10.848, 18.107], [-3.56, -6.277, 18.145], [-5.874, -3.18, 18.114], [-2.061, -0.089, 18.09], [-7.438, -9.344, 18.043], [-5.665, -5.48, 19.315], [-1.859, -2.413, 19.3], [-7.277, -11.642, 19.294], [-3.372, -8.582, 19.336], [-6.451, -8.594, 20.378], [-2.58, -5.518, 20.41], [-4.942, -2.409, 20.41], [-4.218, -11.625, 20.382], [-4.359, -9.359, 21.647], [-6.587, -6.297, 21.533], [-2.814, -3.191, 21.578], [-5.19, -0.088, 21.582], [-2.362, -7.844, 21.634], [-4.699, -4.725, 21.631], [-0.938, -1.626, 21.555], [-6.353, -10.84, 21.567]]}}, {"contact_face": "(10-10)", "contact_strains_percent": [1.2, -6.9], "area_angstrom2": 56.9, "formula": "C66Ni33Sb24Si72", "electron_barrier_eV": 0.7, "hole_barrier_eV": 1.52, "interface_energy_J_per_m2": 1.61, "k_mesh": [4, 4, 1], "largest_force_eV_per_angstrom": 0.057, "relaxation_settled": true, "thickest_mixed_layer_angstrom": 0.0, "contact_atoms": 57, "contact_atoms_over_3.6_angstrom_from_the_semiconductors": 36, "structure_from_the_learned_potential": {"lattice_angstrom": [[6.157, 0.0, 0.0], [0.0, 9.236, 0.0], [-0.744, 1.495, 41.727]], "species": ["Sb", "Sb", "Sb", "Sb", "Sb", "Sb", "Ni", "Ni", "Ni", "Ni", "Ni", "Ni", "Ni", "Si", "Si", "Si", "Si", "Si", "Si", "C", "C", "C", "C", "C", "C", "Si", "Si", "Si", "Si", "Si", "Si", "C", "C", "C", "C", "C", "C", "Si", "Si", "Si", "Si", "Si", "Si", "C", "C", "C", "C", "C", "C", "Si", "Si", "Si", "Si", "Si", "Si", "C", "C", "C", "C", "C", "C", "Si", "Si", "Si", "Si", "Si", "Si", "C", "C", "C", "C", "C", "C", "Si", "Si", "Si", "Si", "Si", "Si", "C", "C", "C", "C", "C", "C", "Si", "Si", "Si", "Si", "Si", "Si", "C", "C", "C", "C", "C", "C", "Si", "Si", "Si", "Si", "Si", "Si", "C", "C", "C", "C", "C", "C", "Si", "Si", "Si", "Si", "Si", "Si", "C", "C", "C", "C", "C", "C", "Si", "Si", "Si", "Si", "Si", "Si", "C", "C", "C", "C", "C", "C", "Si", "Si", "Si", "Si", "Si", "Si", "C", "C", "C", "C", "C", "C", "Si", "Si", "Si", "Si", "Si", "Si", "Ni", "Ni", "Ni", "Ni", "Ni", "Ni", "Ni", "Ni", "Sb", "Sb", "Sb", "Sb", "Sb", "Sb", "Ni", "Ni", "Ni", "Ni", "Ni", "Ni", "Sb", "Sb", "Sb", "Sb", "Sb", "Sb", "Ni", "Ni", "Ni", "Ni", "Ni", "Ni", "Sb", "Sb", "Sb", "Sb", "Sb", "Sb", "Ni", "Ni", "Ni", "Ni", "Ni", "Ni"], "cartesian_positions_angstrom": [[0.692, 7.775, -16.631], [2.807, 4.609, -16.57], [4.921, 1.604, -16.512], [3.571, 7.642, -15.556], [5.974, 4.721, -15.509], [1.999, 1.584, -15.462], [5.696, 7.229, -14.445], [3.901, 5.411, -14.371], [1.593, 8.716, -14.246], [1.786, 3.699, -14.241], [4.437, 0.372, -14.236], [4.546, 2.921, -14.206], [1.628, 6.2, -14.125], [6.115, 9.196, -12.674], [0.047, 3.1, -12.652], [3.043, 9.229, -12.548], [3.116, 3.126, -12.528], [0.069, 6.189, -12.51], [3.019, 6.128, -12.447], [0.022, 1.54, -11.527], [3.058, 1.55, -11.458], [6.146, 4.617, -11.464], [3.092, 7.704, -11.42], [6.139, 7.722, -11.418], [3.086, 4.612, -11.356], [4.634, 1.544, -10.403], [1.523, 1.544, -10.379], [1.529, 7.712, -10.344], [1.522, 4.616, -10.334], [4.624, 7.706, -10.333], [4.634, 4.621, -10.33], [4.622, 0.021, -9.272], [4.628, 3.068, -9.272], [1.537, 0.016, -9.265], [1.525, 3.071, -9.264], [1.53, 6.166, -9.258], [4.625, 6.164, -9.248], [3.078, 3.074, -8.182], [3.081, 0.014, -8.178], [-0.001, 0.011, -8.172], [3.077, 6.161, -8.17], [6.154, 3.072, -8.166], [0.001, 6.164, -8.158], [3.078, 4.616, -7.087], [3.078, 7.705, -7.086], [3.078, 1.544, -7.08], [6.156, 4.617, -7.078], [-0.001, 7.707, -7.078], [6.157, 1.541, -7.072], [1.54, 4.617, -5.992], [1.541, 7.701, -5.991], [4.616, 4.618, -5.991], [4.616, 7.701, -5.99], [1.54, 1.541, -5.987], [4.617, 1.541, -5.987], [1.54, 3.081, -4.9], [1.54, 6.159, -4.903], [1.54, 0.002, -4.899], [4.617, 3.08, -4.9], [4.617, 6.159, -4.902], [4.616, 0.002, -4.899], [3.079, 0.0, -3.81], [3.079, 3.079, -3.81], [3.079, 6.157, -3.81], [6.157, 0.0, -3.81], [6.157, 3.079, -3.81], [6.157, 6.157, -3.81], [3.079, 1.539, -2.721], [3.079, 4.618, -2.721], [3.079, 7.696, -2.721], [6.157, 1.539, -2.721], [6.157, 4.618, -2.721], [6.157, 7.696, -2.721], [4.618, 7.696, -1.633], [4.618, 1.539, -1.633], [4.618, 4.618, -1.633], [1.539, 7.696, -1.633], [1.539, 1.539, -1.633], [1.539, 4.618, -1.633], [4.618, 0.0, -0.544], [4.618, 3.079, -0.544], [4.618, 6.157, -0.544], [1.539, 0.0, -0.544], [1.539, 3.079, -0.544], [1.539, 6.157, -0.544], [0.0, 6.157, 0.544], [0.0, 0.0, 0.544], [0.0, 3.079, 0.544], [3.079, 6.157, 0.544], [3.079, 0.0, 0.544], [3.079, 3.079, 0.544], [0.0, 7.696, 1.633], [0.0, 1.539, 1.633], [0.0, 4.618, 1.633], [3.079, 7.696, 1.633], [3.079, 1.539, 1.633], [3.079, 4.618, 1.633], [1.539, 4.618, 2.721], [1.539, 7.696, 2.721], [1.539, 1.539, 2.721], [4.618, 4.618, 2.721], [4.618, 7.696, 2.721], [4.618, 1.539, 2.721], [1.539, 6.157, 3.81], [1.539, 0.0, 3.81], [1.539, 3.079, 3.81], [4.618, 6.157, 3.81], [4.618, 0.0, 3.81], [4.618, 3.079, 3.81], [3.079, 3.078, 4.9], [3.079, 6.154, 4.9], [3.079, -0.001, 4.899], [6.157, 3.08, 4.899], [6.158, 6.154, 4.898], [6.157, -0.002, 4.9], [6.158, 1.542, 5.987], [0.001, 7.69, 5.988], [3.08, 7.694, 5.989], [3.078, 1.538, 5.989], [3.079, 4.616, 5.995], [6.158, 4.616, 5.994], [1.54, 7.691, 7.074], [4.619, 1.538, 7.073], [4.62, 7.687, 7.078], [1.538, 1.542, 7.078], [1.539, 4.608, 7.086], [4.62, 4.619, 7.086], [4.629, 9.23, 8.156], [1.529, 9.235, 8.157], [1.548, 6.151, 8.169], [4.61, 3.077, 8.169], [1.536, 3.071, 8.192], [4.623, 6.157, 8.191], [3.08, 9.23, 9.215], [0.026, 6.164, 9.266], [6.134, 3.061, 9.267], [6.157, 9.23, 9.266], [3.09, 3.074, 9.278], [3.07, 6.15, 9.277], [6.159, 4.612, 10.311], [3.08, 1.513, 10.312], [3.078, 7.711, 10.311], [6.11, 1.528, 10.382], [0.047, 7.696, 10.382], [3.079, 4.612, 10.412], [1.548, 1.531, 11.409], [4.61, 7.689, 11.41], [4.668, 4.75, 11.458], [1.494, 4.474, 11.458], [4.559, 1.304, 11.493], [1.599, 7.918, 11.493], [1.3, 2.941, 13.092], [4.852, 6.277, 13.095], [1.557, 0.329, 13.249], [4.595, 8.886, 13.25], [3.463, 2.046, 13.312], [2.69, 7.175, 13.315], [0.959, 5.399, 13.409], [5.195, 3.819, 13.41], [3.076, 4.608, 14.437], [0.597, 7.635, 14.539], [5.556, 1.58, 14.536], [3.923, 7.676, 15.587], [2.228, 1.541, 15.586], [6.156, 4.61, 15.698], [2.092, 3.843, 16.844], [4.177, 0.719, 16.892], [6.04, 6.997, 16.922], [4.068, 5.377, 16.852], [6.271, 2.224, 16.915], [1.974, 8.503, 16.893], [4.154, 3.058, 18.076], [6.149, -0.01, 18.193], [2.007, 6.163, 18.075], [5.098, 6.141, 19.15], [1.062, 3.079, 19.139], [3.071, -0.009, 19.15], [1.029, 5.38, 20.363], [3.101, 2.299, 20.358], [5.108, 8.462, 20.431], [3.062, 6.923, 20.372], [5.154, 3.83, 20.378], [1.022, 0.773, 20.409], [3.1, 4.61, 21.614], [5.124, 1.544, 21.645], [1.014, 7.677, 21.613], [4.083, 7.683, 22.682], [6.204, 4.613, 22.655], [2.034, 1.538, 22.636], [6.159, 6.918, 23.882], [2.122, 3.787, 23.874], [4.045, 0.796, 23.897], [2.01, 8.467, 23.844], [4.147, 5.366, 23.897], [6.175, 2.343, 23.913]]}, "structure_relaxed_in_r2scan": {"lattice_angstrom": [[6.157, 0.0, 0.0], [0.0, 9.236, 0.0], [-0.746, 1.501, 41.718]], "species": ["Sb", "Sb", "Sb", "Sb", "Sb", "Sb", "Ni", "Ni", "Ni", "Ni", "Ni", "Ni", "Ni", "Si", "Si", "Si", "Si", "Si", "Si", "C", "C", "C", "C", "C", "C", "Si", "Si", "Si", "Si", "Si", "Si", "C", "C", "C", "C", "C", "C", "Si", "Si", "Si", "Si", "Si", "Si", "C", "C", "C", "C", "C", "C", "Si", "Si", "Si", "Si", "Si", "Si", "C", "C", "C", "C", "C", "C", "Si", "Si", "Si", "Si", "Si", "Si", "C", "C", "C", "C", "C", "C", "Si", "Si", "Si", "Si", "Si", "Si", "C", "C", "C", "C", "C", "C", "Si", "Si", "Si", "Si", "Si", "Si", "C", "C", "C", "C", "C", "C", "Si", "Si", "Si", "Si", "Si", "Si", "C", "C", "C", "C", "C", "C", "Si", "Si", "Si", "Si", "Si", "Si", "C", "C", "C", "C", "C", "C", "Si", "Si", "Si", "Si", "Si", "Si", "C", "C", "C", "C", "C", "C", "Si", "Si", "Si", "Si", "Si", "Si", "C", "C", "C", "C", "C", "C", "Si", "Si", "Si", "Si", "Si", "Si", "Ni", "Ni", "Ni", "Ni", "Ni", "Ni", "Ni", "Ni", "Sb", "Sb", "Sb", "Sb", "Sb", "Sb", "Ni", "Ni", "Ni", "Ni", "Ni", "Ni", "Sb", "Sb", "Sb", "Sb", "Sb", "Sb", "Ni", "Ni", "Ni", "Ni", "Ni", "Ni", "Sb", "Sb", "Sb", "Sb", "Sb", "Sb", "Ni", "Ni", "Ni", "Ni", "Ni", "Ni"], "cartesian_positions_angstrom": [[0.686, 7.736, -16.622], [2.799, 4.6, -16.562], [4.902, 1.614, -16.469], [3.549, 7.645, -15.548], [5.966, 4.694, -15.528], [1.937, 1.577, -15.512], [5.689, 7.21, -14.448], [3.901, 5.407, -14.394], [1.578, 8.718, -14.264], [1.748, 3.68, -14.254], [4.469, 0.341, -14.226], [4.606, 2.899, -14.188], [1.615, 6.184, -14.108], [6.128, 9.201, -12.654], [0.054, 3.104, -12.618], [3.039, 9.232, -12.552], [3.117, 3.132, -12.545], [0.06, 6.196, -12.497], [3.032, 6.113, -12.451], [0.032, 1.538, -11.519], [3.056, 1.551, -11.474], [6.15, 4.627, -11.454], [3.091, 7.696, -11.438], [6.135, 7.722, -11.417], [3.094, 4.609, -11.36], [4.632, 1.544, -10.412], [1.53, 1.543, -10.377], [1.531, 7.709, -10.348], [1.531, 4.616, -10.332], [4.621, 7.704, -10.333], [4.634, 4.623, -10.323], [4.62, 0.021, -9.276], [4.629, 3.065, -9.272], [1.541, 0.012, -9.269], [1.528, 3.071, -9.262], [1.535, 6.166, -9.257], [4.624, 6.166, -9.243], [3.08, 3.074, -8.182], [3.082, 0.013, -8.18], [-0.0, 0.009, -8.178], [3.079, 6.162, -8.168], [6.155, 3.072, -8.169], [0.002, 6.165, -8.16], [3.078, 4.616, -7.087], [3.08, 7.706, -7.086], [3.079, 1.543, -7.082], [6.157, 4.617, -7.081], [0.001, 7.707, -7.08], [6.157, 1.539, -7.077], [1.54, 4.616, -5.992], [1.541, 7.702, -5.991], [4.617, 4.618, -5.992], [4.618, 7.7, -5.991], [1.54, 1.541, -5.99], [4.618, 1.541, -5.989], [1.54, 3.079, -4.899], [1.54, 6.158, -4.904], [1.54, 0.003, -4.899], [4.618, 3.08, -4.9], [4.617, 6.158, -4.902], [4.617, 0.001, -4.9], [3.079, 0.0, -3.81], [3.079, 3.079, -3.81], [3.079, 6.157, -3.81], [6.157, 0.0, -3.81], [6.157, 3.079, -3.81], [6.157, 6.157, -3.81], [3.079, 1.539, -2.721], [3.079, 4.618, -2.721], [3.079, 7.696, -2.721], [6.157, 1.539, -2.721], [6.157, 4.618, -2.721], [6.157, 7.696, -2.721], [4.618, 7.696, -1.633], [4.618, 1.539, -1.633], [4.618, 4.618, -1.633], [1.539, 7.696, -1.633], [1.539, 1.539, -1.633], [1.539, 4.618, -1.633], [4.618, 0.0, -0.544], [4.618, 3.079, -0.544], [4.618, 6.157, -0.544], [1.539, 0.0, -0.544], [1.539, 3.079, -0.544], [1.539, 6.157, -0.544], [0.0, 6.157, 0.544], [0.0, 0.0, 0.544], [0.0, 3.079, 0.544], [3.079, 6.157, 0.544], [3.079, 0.0, 0.544], [3.079, 3.079, 0.544], [0.0, 7.696, 1.633], [0.0, 1.539, 1.633], [0.0, 4.618, 1.633], [3.079, 7.696, 1.633], [3.079, 1.539, 1.633], [3.079, 4.618, 1.633], [1.539, 4.618, 2.721], [1.539, 7.696, 2.721], [1.539, 1.539, 2.721], [4.618, 4.618, 2.721], [4.618, 7.696, 2.721], [4.618, 1.539, 2.721], [1.539, 6.157, 3.81], [1.539, 0.0, 3.81], [1.539, 3.079, 3.81], [4.618, 6.157, 3.81], [4.618, 0.0, 3.81], [4.618, 3.079, 3.81], [3.079, 3.079, 4.901], [3.078, 6.154, 4.901], [3.078, -0.001, 4.9], [6.156, 3.08, 4.899], [6.158, 6.153, 4.899], [6.157, -0.001, 4.901], [6.157, 1.544, 5.987], [0.0, 7.689, 5.986], [3.08, 7.694, 5.989], [3.078, 1.538, 5.989], [3.079, 4.616, 5.996], [6.157, 4.616, 5.995], [1.538, 7.691, 7.075], [4.619, 1.54, 7.075], [4.62, 7.686, 7.079], [1.537, 1.544, 7.079], [1.539, 4.609, 7.09], [4.619, 4.622, 7.09], [4.63, 9.228, 8.151], [1.527, 9.237, 8.151], [1.548, 6.152, 8.168], [4.61, 3.078, 8.167], [1.538, 3.07, 8.193], [4.62, 6.16, 8.193], [3.078, 9.231, 9.204], [0.027, 6.163, 9.268], [6.131, 3.065, 9.267], [6.157, 9.231, 9.261], [3.092, 3.073, 9.283], [3.066, 6.155, 9.283], [6.158, 4.613, 10.313], [3.081, 1.504, 10.304], [3.075, 7.723, 10.306], [6.11, 1.529, 10.376], [0.047, 7.698, 10.377], [3.079, 4.614, 10.419], [1.55, 1.523, 11.406], [4.606, 7.703, 11.408], [4.673, 4.763, 11.462], [1.486, 4.465, 11.463], [4.562, 1.279, 11.477], [1.595, 7.946, 11.479], [1.322, 2.938, 13.099], [4.842, 6.285, 13.098], [1.5, 0.335, 13.282], [4.661, 8.886, 13.288], [3.482, 2.022, 13.309], [2.681, 7.209, 13.32], [0.986, 5.398, 13.439], [5.176, 3.828, 13.437], [3.08, 4.612, 14.48], [0.61, 7.623, 14.577], [5.545, 1.603, 14.575], [3.929, 7.664, 15.561], [2.227, 1.567, 15.546], [6.16, 4.61, 15.699], [2.09, 3.852, 16.848], [4.168, 0.716, 16.867], [6.033, 7.009, 16.94], [4.079, 5.375, 16.855], [6.287, 2.208, 16.931], [1.974, 8.522, 16.868], [4.16, 3.054, 18.097], [6.142, -0.01, 18.212], [2.013, 6.181, 18.091], [5.093, 6.142, 19.146], [1.071, 3.085, 19.131], [3.072, -0.001, 19.121], [1.031, 5.382, 20.362], [3.101, 2.296, 20.365], [5.103, 8.474, 20.449], [3.051, 6.938, 20.366], [5.161, 3.822, 20.386], [1.02, 0.773, 20.418], [3.104, 4.621, 21.624], [5.122, 1.54, 21.672], [1.005, 7.673, 21.629], [4.077, 7.688, 22.672], [6.198, 4.604, 22.639], [2.034, 1.547, 22.634], [6.171, 6.899, 23.878], [2.122, 3.784, 23.862], [4.04, 0.798, 23.926], [1.997, 8.478, 23.839], [4.135, 5.372, 23.898], [6.156, 2.34, 23.928]]}}, {"contact_face": "(10-11)", "contact_strains_percent": [4.4, 0.1], "area_angstrom2": 75.8, "formula": "C72Ni30Sb30Si80", "electron_barrier_eV": 0.65, "hole_barrier_eV": 1.58, "interface_energy_J_per_m2": 1.87, "rough_electron_barriers_at_the_semiconductors_upper_and_lower_faces_from_the_field_in_its_middle_eV": [0.48, 0.81], "k_mesh": [4, 4, 1], "largest_force_eV_per_angstrom": 0.075, "relaxation_settled": true, "thickest_mixed_layer_angstrom": 0.0, "contact_atoms": 60, "contact_atoms_over_3.6_angstrom_from_the_semiconductors": 40, "structure_from_the_learned_potential": {"lattice_angstrom": [[6.157, 6.157, 0.0], [-6.157, 6.157, 0.0], [-2.562, -1.629, 35.853]], "species": ["Ni", "Ni", "Ni", "Sb", "Sb", "Sb", "Sb", "Sb", "Sb", "Ni", "Ni", "Ni", "Ni", "Ni", "Ni", "Ni", "Si", "Si", "Si", "Si", "Si", "Si", "Si", "Si", "C", "C", "C", "C", "C", "C", "C", "C", "Si", "Si", "Si", "Si", "Si", "Si", "Si", "Si", "C", "C", "C", "C", "C", "C", "C", "C", "Si", "Si", "Si", "Si", "Si", "Si", "Si", "Si", "C", "C", "C", "C", "C", "C", "C", "C", "Si", "Si", "Si", "Si", "Si", "Si", "Si", "Si", "C", "C", "C", "C", "C", "C", "C", "C", "Si", "Si", "Si", "Si", "Si", "Si", "Si", "Si", "C", "C", "C", "C", "C", "C", "C", "C", "Si", "Si", "Si", "Si", "Si", "Si", "Si", "Si", "C", "C", "C", "C", "C", "C", "C", "C", "Si", "Si", "Si", "Si", "Si", "Si", "Si", "Si", "C", "C", "C", "C", "C", "C", "C", "C", "Si", "Si", "Si", "Si", "Si", "Si", "Si", "Si", "C", "C", "C", "C", "C", "C", "C", "C", "Si", "Si", "Si", "Si", "Si", "Si", "Si", "Si", "C", "C", "C", "C", "C", "C", "C", "C", "Si", "Si", "Si", "Si", "Si", "Si", "Si", "Si", "Ni", "Ni", "Sb", "Sb", "Sb", "Sb", "Sb", "Sb", "Ni", "Ni", "Ni", "Sb", "Sb", "Sb", "Ni", "Ni", "Ni", "Sb", "Sb", "Sb", "Ni", "Ni", "Ni", "Sb", "Sb", "Sb", "Ni", "Ni", "Ni", "Sb", "Sb", "Sb", "Ni", "Ni", "Ni", "Sb", "Sb", "Sb", "Ni", "Ni", "Ni", "Sb", "Sb", "Sb"], "cartesian_positions_angstrom": [[4.125, 6.58, -14.487], [-4.129, 6.58, -14.484], [-0.003, 6.528, -14.497], [1.873, 2.93, -13.419], [-1.872, 2.932, -13.417], [-0.001, 9.044, -13.352], [-2.051, 5.982, -13.001], [2.05, 5.986, -12.999], [-0.001, 12.169, -12.819], [-4.173, 4.436, -12.818], [4.172, 4.435, -12.818], [0.004, 4.565, -11.995], [-2.557, 8.159, -11.965], [2.559, 8.161, -11.962], [0.001, 2.099, -11.896], [-0.0, 7.135, -11.889], [-4.132, 4.575, -10.462], [4.126, 4.573, -10.46], [-4.459, 7.758, -10.44], [4.462, 7.757, -10.439], [1.62, 4.623, -10.293], [-1.62, 4.622, -10.294], [-1.414, 7.668, -10.204], [1.409, 7.667, -10.204], [-4.565, 6.151, -9.393], [4.562, 6.15, -9.393], [1.543, 9.285, -9.268], [-1.543, 9.285, -9.266], [1.551, 3.06, -9.226], [-1.551, 3.06, -9.226], [-1.527, 6.14, -9.164], [1.525, 6.14, -9.164], [-0.001, 12.304, -8.311], [0.0, 9.3, -8.193], [-0.0, 3.059, -8.172], [3.092, 6.159, -8.165], [-3.093, 6.158, -8.165], [3.072, 9.237, -8.149], [-3.072, 9.237, -8.148], [-0.001, 6.146, -8.099], [0.0, 1.501, -7.126], [-0.0, 10.821, -7.112], [-0.001, 7.735, -7.083], [3.083, 7.695, -7.072], [-3.084, 7.695, -7.073], [-3.092, 4.622, -7.07], [3.09, 4.623, -7.07], [-0.001, 4.594, -7.053], [-1.529, 1.529, -6.001], [1.529, 1.529, -6.0], [1.528, 10.788, -5.994], [-1.529, 10.789, -5.995], [1.538, 7.706, -5.989], [-1.54, 7.706, -5.988], [-1.545, 4.612, -5.98], [1.544, 4.613, -5.98], [-1.538, 3.069, -4.901], [-1.538, 6.161, -4.9], [-4.621, 6.16, -4.896], [1.538, 3.07, -4.901], [1.538, 6.161, -4.9], [1.536, 9.245, -4.901], [-1.536, 9.246, -4.901], [4.62, 6.16, -4.896], [0.0, 0.0, -3.81], [0.0, 3.079, -3.81], [-3.079, 3.079, -3.81], [-3.079, 6.157, -3.81], [3.079, 3.079, -3.81], [3.079, 6.157, -3.81], [0.0, 6.157, -3.81], [0.0, 9.236, -3.81], [0.0, 1.539, -2.721], [0.0, 4.618, -2.721], [-3.079, 4.618, -2.721], [-3.079, 7.696, -2.721], [3.079, 4.618, -2.721], [3.079, 7.696, -2.721], [0.0, 7.696, -2.721], [0.0, 10.775, -2.721], [1.539, 10.775, -1.633], [1.539, 1.539, -1.633], [4.618, 7.696, -1.633], [-1.539, 4.618, -1.633], [-1.539, 7.696, -1.633], [4.618, 4.618, -1.633], [1.539, 4.618, -1.633], [1.539, 7.696, -1.633], [-4.618, 6.157, -0.544], [1.539, 3.079, -0.544], [-1.539, 3.079, -0.544], [-1.539, 6.157, -0.544], [-1.539, 9.236, -0.544], [4.618, 6.157, -0.544], [1.539, 6.157, -0.544], [1.539, 9.236, -0.544], [-3.079, 3.079, 0.544], [-3.079, 6.157, 0.544], [0.0, 0.0, 0.544], [0.0, 3.079, 0.544], [0.0, 6.157, 0.544], [0.0, 9.236, 0.544], [3.079, 3.079, 0.544], [3.079, 6.157, 0.544], [-3.079, 4.618, 1.633], [-3.079, 7.696, 1.633], [0.0, 1.539, 1.633], [0.0, 4.618, 1.633], [0.0, 7.696, 1.633], [0.0, 10.775, 1.633], [3.079, 4.618, 1.633], [3.079, 7.696, 1.633], [4.618, 7.696, 2.721], [-1.539, 4.618, 2.721], [-4.618, 4.618, 2.721], [1.539, 1.539, 2.721], [1.539, 4.618, 2.721], [1.539, 7.696, 2.721], [-1.539, 7.696, 2.721], [4.618, 4.618, 2.721], [-1.539, 3.079, 3.81], [-1.539, 6.157, 3.81], [-4.618, 6.157, 3.81], [1.539, 3.079, 3.81], [1.539, 6.157, 3.81], [1.539, 9.236, 3.81], [-1.539, 9.236, 3.81], [4.618, 6.157, 3.81], [-0.002, 0.006, 4.896], [-0.002, 3.07, 4.892], [-3.086, 3.067, 4.9], [-3.076, 6.162, 4.896], [3.082, 3.07, 4.893], [3.071, 6.164, 4.904], [0.008, 6.163, 4.904], [0.008, 9.223, 4.9], [0.006, 10.769, 5.969], [-3.085, 4.611, 5.97], [0.007, 4.611, 5.975], [3.072, 4.612, 5.974], [-0.019, 1.542, 6.0], [-3.059, 7.699, 5.999], [3.051, 7.698, 6.027], [0.028, 7.696, 6.027], [4.621, 4.608, 7.032], [-1.542, 4.61, 7.032], [-4.618, 4.638, 7.055], [1.54, 1.541, 7.072], [1.54, 4.577, 7.063], [4.588, 7.698, 7.11], [-1.508, 7.698, 7.109], [1.54, 7.696, 7.183], [-4.618, 6.178, 8.12], [-1.511, 6.137, 8.139], [4.59, 6.136, 8.137], [-1.573, 3.092, 8.167], [1.54, 3.047, 8.173], [-1.506, 9.247, 8.168], [1.539, 6.104, 8.235], [1.539, 9.275, 8.263], [3.107, 5.661, 9.181], [-0.027, 5.661, 9.182], [-0.004, 12.182, 9.212], [-3.074, 6.023, 9.214], [-0.02, 9.745, 9.222], [-3.061, 3.589, 9.221], [-0.02, 3.2, 9.267], [3.099, 3.202, 9.267], [-0.274, 1.603, 11.028], [-2.799, 7.761, 11.032], [-4.617, 6.004, 11.544], [3.539, 6.387, 11.588], [-0.469, 6.386, 11.588], [-2.319, 3.106, 11.687], [-0.752, 9.269, 11.695], [1.543, 3.196, 11.856], [-2.49, 5.521, 12.949], [-0.594, 11.684, 12.947], [1.535, 5.543, 12.981], [-2.6, 7.79, 14.183], [-0.482, 1.636, 14.185], [1.536, 7.78, 14.253], [-2.594, 3.287, 14.27], [-0.494, 9.452, 14.288], [1.541, 3.328, 14.396], [-4.623, 4.995, 14.563], [3.586, 5.0, 14.607], [-0.511, 4.992, 14.607], [3.595, 7.37, 15.808], [-4.615, 7.344, 15.796], [-0.525, 7.367, 15.805], [1.556, 3.552, 16.975], [-0.531, 9.717, 16.924], [-2.562, 3.566, 16.914], [3.597, 5.225, 17.179], [-4.616, 5.227, 17.154], [-0.518, 5.238, 17.171], [1.537, 6.904, 17.368], [-0.507, 0.753, 17.364], [-2.57, 6.919, 17.376], [-0.478, 3.118, 18.515], [-2.564, 9.262, 18.577], [1.501, 9.27, 18.499], [3.594, 5.415, 19.778], [-4.635, 5.45, 19.759], [-0.499, 5.459, 19.768], [-0.569, 0.994, 19.932], [-2.567, 7.125, 19.957], [1.599, 7.157, 19.938], [-2.566, 2.722, 20.009], [1.539, 2.638, 20.196], [-0.511, 8.8, 20.185]]}, "structure_relaxed_in_r2scan": {"lattice_angstrom": [[6.157, 6.157, 0.0], [-6.157, 6.157, 0.0], [-2.573, -1.67, 35.898]], "species": ["Ni", "Ni", "Ni", "Sb", "Sb", "Sb", "Sb", "Sb", "Sb", "Ni", "Ni", "Ni", "Ni", "Ni", "Ni", "Ni", "Si", "Si", "Si", "Si", "Si", "Si", "Si", "Si", "C", "C", "C", "C", "C", "C", "C", "C", "Si", "Si", "Si", "Si", "Si", "Si", "Si", "Si", "C", "C", "C", "C", "C", "C", "C", "C", "Si", "Si", "Si", "Si", "Si", "Si", "Si", "Si", "C", "C", "C", "C", "C", "C", "C", "C", "Si", "Si", "Si", "Si", "Si", "Si", "Si", "Si", "C", "C", "C", "C", "C", "C", "C", "C", "Si", "Si", "Si", "Si", "Si", "Si", "Si", "Si", "C", "C", "C", "C", "C", "C", "C", "C", "Si", "Si", "Si", "Si", "Si", "Si", "Si", "Si", "C", "C", "C", "C", "C", "C", "C", "C", "Si", "Si", "Si", "Si", "Si", "Si", "Si", "Si", "C", "C", "C", "C", "C", "C", "C", "C", "Si", "Si", "Si", "Si", "Si", "Si", "Si", "Si", "C", "C", "C", "C", "C", "C", "C", "C", "Si", "Si", "Si", "Si", "Si", "Si", "Si", "Si", "C", "C", "C", "C", "C", "C", "C", "C", "Si", "Si", "Si", "Si", "Si", "Si", "Si", "Si", "Ni", "Ni", "Sb", "Sb", "Sb", "Sb", "Sb", "Sb", "Ni", "Ni", "Ni", "Sb", "Sb", "Sb", "Ni", "Ni", "Ni", "Sb", "Sb", "Sb", "Ni", "Ni", "Ni", "Sb", "Sb", "Sb", "Ni", "Ni", "Ni", "Sb", "Sb", "Sb", "Ni", "Ni", "Ni", "Sb", "Sb", "Sb", "Ni", "Ni", "Ni", "Sb", "Sb", "Sb"], "cartesian_positions_angstrom": [[4.117, 6.6, -14.43], [-4.112, 6.611, -14.435], [-0.007, 6.567, -14.48], [1.861, 2.957, -13.419], [-1.861, 2.962, -13.417], [-0.006, 9.032, -13.393], [-2.046, 5.954, -12.956], [2.037, 5.955, -12.954], [-0.006, 12.093, -12.736], [-4.183, 4.388, -12.837], [4.172, 4.39, -12.829], [-0.009, 4.542, -11.972], [-2.661, 8.098, -11.942], [2.666, 8.095, -11.943], [-0.001, 2.045, -11.899], [-0.004, 7.154, -11.936], [-4.14, 4.576, -10.449], [4.15, 4.579, -10.449], [-4.445, 7.749, -10.413], [4.45, 7.748, -10.411], [1.614, 4.624, -10.275], [-1.619, 4.624, -10.27], [-1.411, 7.676, -10.217], [1.41, 7.676, -10.22], [-4.562, 6.151, -9.378], [4.561, 6.151, -9.376], [1.542, 9.279, -9.261], [-1.542, 9.28, -9.26], [1.548, 3.058, -9.221], [-1.547, 3.058, -9.219], [-1.521, 6.149, -9.162], [1.52, 6.148, -9.165], [0.0, 12.304, -8.298], [0.0, 9.301, -8.185], [0.001, 3.054, -8.17], [3.085, 6.161, -8.16], [-3.086, 6.161, -8.159], [3.07, 9.233, -8.144], [-3.07, 9.234, -8.143], [0.0, 6.146, -8.101], [0.0, 1.504, -7.116], [-0.0, 10.817, -7.103], [0.0, 7.731, -7.078], [3.081, 7.695, -7.064], [-3.082, 7.694, -7.064], [-3.091, 4.622, -7.067], [3.09, 4.622, -7.067], [0.0, 4.594, -7.054], [-1.529, 1.529, -5.998], [1.529, 1.529, -5.998], [1.53, 10.787, -5.992], [-1.53, 10.787, -5.993], [1.536, 7.705, -5.985], [-1.536, 7.705, -5.985], [-1.543, 4.613, -5.982], [1.543, 4.613, -5.982], [-1.538, 3.071, -4.9], [-1.538, 6.159, -4.898], [-4.62, 6.159, -4.895], [1.538, 3.071, -4.899], [1.538, 6.159, -4.898], [1.536, 9.244, -4.898], [-1.536, 9.244, -4.898], [4.62, 6.159, -4.895], [0.0, 0.0, -3.81], [0.0, 3.079, -3.81], [-3.079, 3.079, -3.81], [-3.079, 6.157, -3.81], [3.079, 3.079, -3.81], [3.079, 6.157, -3.81], [0.0, 6.157, -3.81], [0.0, 9.236, -3.81], [0.0, 1.539, -2.721], [0.0, 4.618, -2.721], [-3.079, 4.618, -2.721], [-3.079, 7.696, -2.721], [3.079, 4.618, -2.721], [3.079, 7.696, -2.721], [0.0, 7.696, -2.721], [0.0, 10.775, -2.721], [1.539, 10.775, -1.633], [1.539, 1.539, -1.633], [4.618, 7.696, -1.633], [-1.539, 4.618, -1.633], [-1.539, 7.696, -1.633], [4.618, 4.618, -1.633], [1.539, 4.618, -1.633], [1.539, 7.696, -1.633], [-4.618, 6.157, -0.544], [1.539, 3.079, -0.544], [-1.539, 3.079, -0.544], [-1.539, 6.157, -0.544], [-1.539, 9.236, -0.544], [4.618, 6.157, -0.544], [1.539, 6.157, -0.544], [1.539, 9.236, -0.544], [-3.079, 3.079, 0.544], [-3.079, 6.157, 0.544], [0.0, 0.0, 0.544], [0.0, 3.079, 0.544], [0.0, 6.157, 0.544], [0.0, 9.236, 0.544], [3.079, 3.079, 0.544], [3.079, 6.157, 0.544], [-3.079, 4.618, 1.633], [-3.079, 7.696, 1.633], [0.0, 1.539, 1.633], [0.0, 4.618, 1.633], [0.0, 7.696, 1.633], [0.0, 10.775, 1.633], [3.079, 4.618, 1.633], [3.079, 7.696, 1.633], [4.618, 7.696, 2.721], [-1.539, 4.618, 2.721], [-4.618, 4.618, 2.721], [1.539, 1.539, 2.721], [1.539, 4.618, 2.721], [1.539, 7.696, 2.721], [-1.539, 7.696, 2.721], [4.618, 4.618, 2.721], [-1.539, 3.079, 3.81], [-1.539, 6.157, 3.81], [-4.618, 6.157, 3.81], [1.539, 3.079, 3.81], [1.539, 6.157, 3.81], [1.539, 9.236, 3.81], [-1.539, 9.236, 3.81], [4.618, 6.157, 3.81], [-0.002, 0.009, 4.895], [-0.003, 3.067, 4.891], [-3.087, 3.067, 4.898], [-3.076, 6.166, 4.895], [3.082, 3.067, 4.891], [3.07, 6.166, 4.903], [0.01, 6.165, 4.903], [0.009, 9.224, 4.898], [0.007, 10.769, 5.964], [-3.084, 4.611, 5.964], [0.008, 4.611, 5.968], [3.073, 4.611, 5.968], [-0.02, 1.543, 5.994], [-3.058, 7.7, 5.994], [3.05, 7.698, 6.02], [0.032, 7.698, 6.02], [4.622, 4.61, 7.024], [-1.541, 4.612, 7.023], [-4.617, 4.645, 7.051], [1.54, 1.542, 7.062], [1.541, 4.58, 7.055], [4.582, 7.7, 7.101], [-1.502, 7.7, 7.099], [1.541, 7.698, 7.181], [-4.615, 6.185, 8.108], [-1.509, 6.139, 8.121], [4.59, 6.139, 8.123], [-1.571, 3.091, 8.157], [1.54, 3.044, 8.152], [-1.505, 9.247, 8.156], [1.542, 6.1, 8.232], [1.541, 9.286, 8.261], [3.112, 5.669, 9.184], [-0.031, 5.674, 9.183], [-0.007, 12.211, 9.2], [-3.065, 6.06, 9.2], [-0.023, 9.748, 9.217], [-3.052, 3.596, 9.216], [-0.016, 3.201, 9.242], [3.097, 3.194, 9.244], [-0.238, 1.587, 10.984], [-2.846, 7.734, 10.991], [-4.626, 5.906, 11.553], [3.554, 6.411, 11.573], [-0.471, 6.416, 11.575], [-2.332, 3.13, 11.694], [-0.755, 9.296, 11.696], [1.537, 3.197, 11.864], [-2.464, 5.571, 12.979], [-0.616, 11.724, 12.979], [1.544, 5.548, 12.961], [-2.61, 7.834, 14.171], [-0.482, 1.674, 14.185], [1.538, 7.794, 14.236], [-2.58, 3.316, 14.267], [-0.517, 9.481, 14.294], [1.531, 3.367, 14.417], [-4.625, 5.027, 14.582], [3.582, 5.032, 14.624], [-0.513, 5.02, 14.632], [3.572, 7.398, 15.848], [-4.618, 7.356, 15.786], [-0.51, 7.386, 15.815], [1.554, 3.541, 17.015], [-0.537, 9.705, 16.95], [-2.565, 3.571, 16.932], [3.597, 5.222, 17.202], [-4.631, 5.243, 17.189], [-0.527, 5.244, 17.21], [1.534, 6.896, 17.418], [-0.522, 0.759, 17.396], [-2.573, 6.933, 17.383], [-0.479, 3.104, 18.543], [-2.56, 9.249, 18.621], [1.493, 9.26, 18.509], [3.591, 5.386, 19.822], [-4.648, 5.425, 19.81], [-0.497, 5.439, 19.82], [-0.582, 0.975, 19.973], [-2.571, 7.086, 19.967], [1.608, 7.143, 19.983], [-2.573, 2.723, 20.058], [1.541, 2.629, 20.237], [-0.516, 8.796, 20.226]]}}], "notes_on_the_results": {"notes": ["the search could add or remove atoms at the chemical potentials given, as if from a reservoir, and the interface energy includes what that gained; had the two crystals been their only source, with pure elements left over, the same cells would give 2.25 J/m², or less if those elements reacted in turn"]}, "run_times": ["structure search with the learned potential PET-MAD, 3 runs (195 to 228 atoms): 1,038 to 1,504 s each on 16 vCPUs (AMD EPYC).", "r²SCAN relaxation in our DFT code, 3 runs (195 to 228 atoms): 135 to 518 s each on 16 vCPUs (AMD EPYC, Intel Xeon).", "r²SCAN single point in our DFT code (228 atoms): 1,016 s on 16 vCPUs (AMD EPYC).", "r²SCAN single point in our DFT code, 2 runs (195 to 212 atoms): 285 to 523 s each on 16 vCPUs (AMD EPYC, Intel Xeon)."]}